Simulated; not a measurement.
{"formula": "Ba3Zn5In2O11", "space_group": "F-43m", "property": "surface energy and band edges", "of": {"face": "(3 1 1)", "terminations": ["In, with 4 O (out of 7 O) at 0.70 Å, Ba at 1.18 Å, In at 1.37 Å, 3 Zn (out of 4 Zn) at 1.70 Å, Ba2O at 1.88 Å, 5 O (out of 6 O) at 2.05 Å and In2O at 2.73 Å beneath it as cut", "O (out of 6 O), with Zn (out of 4 Zn) at 0.34 Å, 3 O (out of 7 O) at 1.30 Å, 3 Zn at 1.69 Å, Ba at 1.84 Å and 2 Ba at 2.54 Å beneath it as cut"]}, "method": {"name": "r²SCAN on a slab", "program": "dft"}, "notes": ["The cut isn't flat, but goes round some atoms.", "The cut breaks 16.2 Ba–O (2.75 to 3.22 Å), 4.7 In–O (2.17 Å) and 3.4 Zn–O (1.92 to 1.95 Å) bonds per nm², for the two new faces together.", "The slab's two sides differ, so its energy and stress are their means, and any pair of numbers is in the order of the terminations.", "The slab is bare and stoichiometric. A learned potential (PET-OMat) chose its cut.", "The remaining notes are on the crystal's structure and ground state.", "The gap of an oxide of Zn, Cd, In or tetravalent Sn in r²SCAN is often half the real one."], "caution": "Some of these results are doubtful; see the notes after them.", "structure": {"cell": {"a": 13.357}, "sites": [["Ba", "24f", 0.2061, 0, 0], ["Zn", "16e", 0.4169, 0.4169, 0.4169], ["Zn", "24g", 0.0818, 0.25, 0.25], ["In", "16e", 0.6651, 0.6651, 0.6651], ["O", "4a", 0, 0, 0], ["O", "4b", 0.5, 0.5, 0.5], ["O", "16e", 0.1584, 0.1584, 0.1584], ["O", "16e", 0.8315, 0.8315, 0.8315], ["O", "48h", 0.1656, 0.1656, 0.5024]], "relaxed_in": "r²SCAN", "starting_structure": "a measured one from the Crystallography Open Database", "slab": {"atoms": 210, "thickness_A": 20.1, "surface_cell": {"a": 9.44, "b": 16.36, "gamma": 106.8}}}, "values": {"mean_surface_energy_J_per_m2": null, "ionisation_energy_eV": null, "electron_affinity_eV": null}, "ground_state": {"method": "r²SCAN", "program": "dft", "energy_above_hull_meV_per_atom": 0, "magnetic_order": "none"}, "notes_on_the_results": {"notes": ["As cut, the slab has an electric field inside, from a polar cut or from charge that passes between its sides, and it wasn't relaxed. Another termination of this face needn't have one. Such a field tilts a slab's levels, and makes its energy depend on its thickness. So its figures are unreliable, and none is given as a value."], "on_the_method": {"known_error": "None applies, since it gives no value."}}, "run_times": {"this_property": ["The learned potential PET-OMat, first guess at the structure, which DFT may not use (42 atoms): 16 s on 4 vCPUs (Intel Xeon).", "The learned potential PET-OMat, screening and relaxations of candidate slabs, 5 runs: from 2.6 min (at most 128 atoms, 1 face) to 7.8 min (at most 200 atoms, 4 faces) on 16 vCPUs (AMD EPYC), summing to 22 min.", "r²SCAN single point, 19 runs: from 30 s (84 atoms, 4 k-points, cell with vacuum) to 15 min (210 atoms, 30 k-points, cell with vacuum) on 16 vCPUs, summing to 75 min.", "r²SCAN single point, 4 runs (42 atoms): from 63 s to 75 s (both of those: 36 k-points) on 4 vCPUs (AMD EPYC), summing to 4.4 min.", "r²SCAN single point (210 atoms, 36 k-points, cell with vacuum): 14 min on 32 vCPUs (AMD EPYC).", "r²SCAN relaxation in a fixed cell, 4 runs (4 k-points, cell with vacuum): from 89 s (84 atoms, 8 steps) to 3.0 min (210 atoms, 7 steps) on 16 vCPUs (AMD EPYC), summing to 8.2 min.", "r²SCAN single point with band energies, 2 runs (cell with vacuum): 4.0 min (126 atoms, 9 k-points, bands at 14 k-points) and 8.3 min (210 atoms, 6 k-points, bands at 12 k-points) on 16 vCPUs (AMD EPYC).", "r²SCAN single point with band energies (42 atoms, 16 k-points, bands at 1 k-point): 19 s on 4 vCPUs (AMD EPYC).", "HSE06 single point with band energies (42 atoms, 16 k-points, bands at 1 k-point): 55 s on 16 vCPUs (AMD EPYC).", "HSE06 single point, 2 runs (cell with vacuum): 3.1 min (84 atoms, 4 k-points) and 3.2 min (126 atoms, 2 k-points) on 16 vCPUs (AMD EPYC).", "Together these used 41 vCPU-hours.", "These runs were for 7 cuts of its faces together."]}}